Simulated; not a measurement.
{"formula": "SnTe3O8", "space_group": "Ia-3", "property": "infrared spectrum", "method": {"name": "r²SCAN, from the harmonic vibrations at Γ and the Born charges", "program": "dft", "known_error": "In our tests of r²SCAN on 200 measured infrared and Raman lines of 41 crystals, half of the frequencies were within 1.6% and nine in ten within 7%, soft ones worst, but no intensity was compared with a measurement."}, "notes": ["By symmetry, the optical modes are 5Ag + 5Eg + 17Tg, seen in Raman spectra alone; 19Tu, seen in infrared spectra alone; and 6Au + 6Eu, seen in neither.", "Only a few kinds of bond are examined in naming a mode's motion, so it may also stretch others.", "The lines are at their harmonic, transverse frequencies. Stability away from Γ wasn't calculated. Intensities are areas, averaged over directions and for a mole of the formula as it's written. A relative one has the largest as 100, and is null where symmetry forbids the line. Only the main shares of the kinetic energy are given.", "The values leave out spin–orbit coupling.", "The remaining notes are on the crystal's structure and ground state.", "The gap in r²SCAN is typically 20 to 30% too narrow, by our tests."], "values": {"infrared_active_lines": 19, "strongest_line_cm-1": 351, "its_intensity_km_per_mol": 3563, "total_intensity_km_per_mol": 10511, "highest_polar_longitudinal_frequency_cm-1": 813, "lines": [{"frequency_cm-1": 25, "symmetry": "Tg", "relative_intensity": null, "raman_active": true, "kinetic_energy": "Te 93%"}, {"frequency_cm-1": 44, "symmetry": "Tu", "relative_intensity": 30, "raman_active": false, "kinetic_energy": "Te 88%"}, {"frequency_cm-1": 75, "symmetry": "Tg", "relative_intensity": null, "raman_active": true, "kinetic_energy": "O 79%, Te 21%"}, {"frequency_cm-1": 79, "symmetry": "Tu", "relative_intensity": 0, "raman_active": false, "kinetic_energy": "Te 46%, Sn 27%, O 27%"}, {"frequency_cm-1": 94, "symmetry": "Au", "relative_intensity": null, "raman_active": false, "kinetic_energy": "Te 65%, Sn 18%, O 17%"}, {"frequency_cm-1": 99, "symmetry": "Tu", "relative_intensity": 0, "raman_active": false, "kinetic_energy": "O 34%, Sn 34%, Te 32%"}, {"frequency_cm-1": 110, "symmetry": "Eu", "relative_intensity": null, "raman_active": false, "kinetic_energy": "Te 49%, Sn 34%, O 18%"}, {"frequency_cm-1": 115, "symmetry": "Tg", "relative_intensity": null, "raman_active": true, "kinetic_energy": "Te 69%, O 31%"}, {"frequency_cm-1": 117, "symmetry": "Ag", "relative_intensity": null, "raman_active": true, "kinetic_energy": "Te 61%, O 39%"}, {"frequency_cm-1": 118, "symmetry": "Tg", "relative_intensity": null, "raman_active": true, "kinetic_energy": "Te 69%, O 31%"}, {"frequency_cm-1": 142, "symmetry": "Tu", "relative_intensity": 5, "raman_active": false, "kinetic_energy": "O 73%, Te 20%"}, {"frequency_cm-1": 147, "symmetry": "Tg", "relative_intensity": null, "raman_active": true, "kinetic_energy": "Te 76%, O 24%"}, {"frequency_cm-1": 149, "symmetry": "Tu", "relative_intensity": 1, "raman_active": false, "kinetic_energy": "Te 50%, O 32%, Sn 18%"}, {"frequency_cm-1": 154, "symmetry": "Eg", "relative_intensity": null, "raman_active": true, "kinetic_energy": "Te 80%, O 20%"}, {"frequency_cm-1": 159, "symmetry": "Tu", "relative_intensity": 15, "raman_active": false, "kinetic_energy": "Te 43%, O 38%, Sn 19%"}, {"frequency_cm-1": 190, "symmetry": "Eu", "relative_intensity": null, "raman_active": false, "kinetic_energy": "Sn 42%, Te 31%, O 27%"}, {"frequency_cm-1": 193, "symmetry": "Tg", "relative_intensity": null, "raman_active": true, "kinetic_energy": "O 91%"}, {"frequency_cm-1": 193, "symmetry": "Tu", "relative_intensity": 3, "raman_active": false, "kinetic_energy": "O 41%, Sn 30%, Te 29%"}, {"frequency_cm-1": 193, "symmetry": "Au", "relative_intensity": null, "raman_active": false, "kinetic_energy": "O 52%, Sn 46%"}, {"frequency_cm-1": 210, "symmetry": "Tu", "relative_intensity": 9, "raman_active": false, "kinetic_energy": "O 51%, Sn 44%"}, {"frequency_cm-1": 215, "symmetry": "Tg", "relative_intensity": null, "raman_active": true, "kinetic_energy": "Te 83%, O 17%"}, {"frequency_cm-1": 222, "symmetry": "Ag", "relative_intensity": null, "raman_active": true, "kinetic_energy": "O 83%, Te 17%"}, {"frequency_cm-1": 227, "symmetry": "Au", "relative_intensity": null, "raman_active": false, "kinetic_energy": "O 96%"}, {"frequency_cm-1": 239, "symmetry": "Tu", "relative_intensity": 2, "raman_active": false, "kinetic_energy": "Te 50%, O 30%, Sn 20%"}, {"frequency_cm-1": 256, "symmetry": "Tu", "relative_intensity": 0, "raman_active": false, "kinetic_energy": "O 89%"}, {"frequency_cm-1": 275, "symmetry": "Tg", "relative_intensity": null, "raman_active": true, "kinetic_energy": "O 81%, Te 19%"}, {"frequency_cm-1": 278, "symmetry": "Tg", "relative_intensity": null, "raman_active": true, "kinetic_energy": "O 96%"}, {"frequency_cm-1": 287, "symmetry": "Eg", "relative_intensity": null, "raman_active": true, "kinetic_energy": "O 90%"}, {"frequency_cm-1": 292, "symmetry": "Ag", "relative_intensity": null, "raman_active": true, "kinetic_energy": "O 83%, Te 17%"}, {"frequency_cm-1": 300, "symmetry": "Eu", "relative_intensity": null, "raman_active": false, "kinetic_energy": "O 84%"}, {"frequency_cm-1": 300, "symmetry": "Tu", "relative_intensity": 22, "raman_active": false, "kinetic_energy": "O 53%, Sn 31%, Te 16%"}, {"frequency_cm-1": 316, "symmetry": "Au", "relative_intensity": null, "raman_active": false, "kinetic_energy": "O 41%, Sn 31%, Te 28%"}, {"frequency_cm-1": 341, "symmetry": "Tg", "relative_intensity": null, "raman_active": true, "kinetic_energy": "O 83%, Te 17%"}, {"frequency_cm-1": 351, "symmetry": "Tu", "relative_intensity": 100, "raman_active": false, "kinetic_energy": "O 66%, Sn 18%, Te 15%"}, {"frequency_cm-1": 372, "symmetry": "Eg", "relative_intensity": null, "raman_active": true, "kinetic_energy": "O 99%"}, {"frequency_cm-1": 392, "symmetry": "Eu", "relative_intensity": null, "raman_active": false, "kinetic_energy": "O 82%, Sn 17%"}, {"frequency_cm-1": 401, "symmetry": "Tg", "relative_intensity": null, "raman_active": true, "kinetic_energy": "O 97%"}, {"frequency_cm-1": 410, "symmetry": "Tu", "relative_intensity": 0, "raman_active": false, "kinetic_energy": "O 91%"}, {"frequency_cm-1": 420, "symmetry": "Tg", "relative_intensity": null, "raman_active": true, "kinetic_energy": "O 91%", "motion": "stretches Te–O"}, {"frequency_cm-1": 428, "symmetry": "Tu", "relative_intensity": 0, "raman_active": false, "kinetic_energy": "O 80%"}, {"frequency_cm-1": 459, "symmetry": "Au", "relative_intensity": null, "raman_active": false, "kinetic_energy": "O 99%"}, {"frequency_cm-1": 462, "symmetry": "Ag", "relative_intensity": null, "raman_active": true, "kinetic_energy": "O 100%"}, {"frequency_cm-1": 472, "symmetry": "Tu", "relative_intensity": 18, "raman_active": false, "kinetic_energy": "O 94%"}, {"frequency_cm-1": 475, "symmetry": "Tg", "relative_intensity": null, "raman_active": true, "kinetic_energy": "O 97%"}, {"frequency_cm-1": 528, "symmetry": "Tg", "relative_intensity": null, "raman_active": true, "kinetic_energy": "O 94%", "motion": "stretches Te–O"}, {"frequency_cm-1": 536, "symmetry": "Eg", "relative_intensity": null, "raman_active": true, "kinetic_energy": "O 96%", "motion": "stretches Te–O"}, {"frequency_cm-1": 543, "symmetry": "Tu", "relative_intensity": 2, "raman_active": false, "kinetic_energy": "O 94%", "motion": "stretches Te–O"}, {"frequency_cm-1": 564, "symmetry": "Eu", "relative_intensity": null, "raman_active": false, "kinetic_energy": "O 95%", "motion": "stretches Te–O"}, {"frequency_cm-1": 676, "symmetry": "Tg", "relative_intensity": null, "raman_active": true, "kinetic_energy": "O 93%", "motion": "stretches Te–O"}, {"frequency_cm-1": 706, "symmetry": "Tu", "relative_intensity": 55, "raman_active": false, "kinetic_energy": "O 93%", "motion": "stretches Te–O"}, {"frequency_cm-1": 727, "symmetry": "Tg", "relative_intensity": null, "raman_active": true, "kinetic_energy": "O 94%", "motion": "stretches Te–O"}, {"frequency_cm-1": 743, "symmetry": "Tu", "relative_intensity": 15, "raman_active": false, "kinetic_energy": "O 93%", "motion": "stretches Te–O"}, {"frequency_cm-1": 752, "symmetry": "Eg", "relative_intensity": null, "raman_active": true, "kinetic_energy": "O 95%", "motion": "stretches Te–O"}, {"frequency_cm-1": 780, "symmetry": "Au", "relative_intensity": null, "raman_active": false, "kinetic_energy": "O 94%", "motion": "stretches Te–O"}, {"frequency_cm-1": 786, "symmetry": "Tu", "relative_intensity": 17, "raman_active": false, "kinetic_energy": "O 94%", "motion": "stretches Te–O"}, {"frequency_cm-1": 790, "symmetry": "Eu", "relative_intensity": null, "raman_active": false, "kinetic_energy": "O 94%", "motion": "stretches Te–O"}, {"frequency_cm-1": 833, "symmetry": "Ag", "relative_intensity": null, "raman_active": true, "kinetic_energy": "O 96%", "motion": "stretches Te–O"}, {"frequency_cm-1": 847, "symmetry": "Tg", "relative_intensity": null, "raman_active": true, "kinetic_energy": "O 94%", "motion": "stretches Te–O"}]}, "structure": {"cell": {"a": 11.256}, "sites": [["Sn", "8a", 0, 0, 0], ["Te", "24d", 0.2024, 0, 0.25], ["O", "16c", 0.1662, 0.1662, 0.1662], ["O", "48e", 0.0674, 0.1391, 0.5966]], "relaxed_in": "r²SCAN", "starting_structure": "a measured one from the Crystallography Open Database"}, "ground_state": {"method": "r²SCAN", "program": "dft", "energy_above_hull_meV_per_atom": 0, "magnetic_order": "none"}, "notes_on_the_results": {"notes": ["The Born charges, as means over directions and each element's atoms, are 4.75 for Sn, 4.18 for Te and −2.16 for O. A line's dipole needn't follow from the mean Born charges, since their principal values run from 2.66 to 6.45 for Te and from −3.44 to −0.90 for O. A flat surface's strongest phonon polariton, at which the permittivity is −1, lies at 803 cm⁻¹."]}, "run_times": {"this_property": ["r²SCAN DFPT Γ-point phonons, permittivity and Born charges with their ground state (48 atoms, 3×3×3 k-mesh, further k-points of its own for the field's response): 3.2 min on 16 vCPUs (AMD EPYC)."]}}